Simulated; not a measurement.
{"material": "amorphous Nb₄₇Ti₃₄Te₁₉ oxide", "family": "optical oxide films and glasses", "design": {"base": "Nb", "second": "Ti", "second_percent": 34, "third": "Te", "third_percent": 19, "fourth": null, "fourth_percent": 0}, "nominal_atomic_percent": {"Nb": 14.53, "O": 69.09, "Te": 5.87, "Ti": 10.51}, "method": "One cell of this glass, which learned potentials quenched from the melt and DFT then relaxed. One cell's values scatter about the glass's. Springs kept the hot anions from pairing. So fast a quench leaves more disorder than a real glass has, and the composition may really crystallise or unmix. VASP then calculated the cells in r²SCAN+rVV10 at one k-point, without spin. A cell counts as relaxed if no force is over 0.15 eV/Å. A learned potential proposes how the ions follow a strain or a field, and directions in which it slides are pinned. That can leave one cell's modulus a fifth too high. The moduli are Voigt's averages, an upper bound. Neighbours are counted within 1.32 times the cation's usual distance to its three nearest anions, and their means are over the cations. The mean bond length averages each kind of bond's median. The formation energy is from the elements' crystals and molecules, whose runs had their own cutoff and k-meshes, with no correction. The electrons' responses are plain r²SCAN's. The spectrum is of independent electrons on a finer mesh, with the empty bands raised by HSE06's shift. Tauc's line is fitted where α is 30,000 to 200,000 per cm, and no gap is given where it ends well below the cells' lowest transitions. The index is at 633 nm, from ε∞ in a finite field, with that spectrum's dispersion.", "check_against_measurements": {"summary": "Against measurements on dense films and bulk glasses of oxides and oxynitrides, this method's mean error, and its root-mean-square error in a change, were: density 1% low and 5% (45 cases); Young's modulus 18% low and 21% (29 cases); index 1% high and 3% (34 cases); dielectric constant κ 3% low and 37% (76 cases); Tauc gap 13% low and 23% (31 cases, and 1 with no value). Over amorphous materials of all sorts, they were 1% high and 2% for 50 bond lengths, and 1% high and 13% for 53 coordination numbers. No formation energy or thermal conductivity was compared.", "properties": {"density": {"bar": "met", "least_change_taken_as_resolved": "12%"}, "Young's modulus": {"bar": "missed, with an error in a change of 21% (23% among films), against a bar of 11% and 64% for predicting no change", "least_change_taken_as_resolved": "26%"}, "refractive index": {"bar": "missed, with an error in a change of 4.1% among films, against a bar of 3.5% and 19% for predicting no change", "least_change_taken_as_resolved": "7%"}, "dielectric constant κ": {"bar": "missed, with an error in a change of 37% (45% among films), against a bar of 15% and 90% for predicting no change", "least_change_taken_as_resolved": "57%"}, "Tauc gap": {"bar": "missed, with an error in a change of 23%, against a bar of 9% and 39% for predicting no change", "least_change_taken_as_resolved": "26%"}, "mean bond length": {"bar": "missed, with an error in a change of 2.7% among films, against a bar of 2% and 22% for predicting no change", "least_change_taken_as_resolved": "4%"}, "mean coordination number": {"bar": "missed, with an error in a change of 13% (15% among films), against a bar of 10% and 69% for predicting no change", "least_change_taken_as_resolved": "17%"}}}, "atoms_in_the_cell": {"Nb": 14, "O": 67, "Te": 6, "Ti": 10}, "density_g_per_cm3": 4.608, "youngs_modulus_gpa": 77.839, "mean_coordination": 5.3, "mean_bond_length_angstrom": 1.965, "formation_energy_ev_per_atom": -2.648, "bulk_modulus_gpa": 62.364, "shear_modulus_gpa": 30.124, "failures": [], "structure_from_the_learned_potential": {"cubic_cell_side_angstrom": 11.025, "positions_angstrom": {"Nb": [[4.167, 5.815, 10.446], [0.892, 5.301, 3.764], [4.83, 2.758, 4.074], [7.125, 9.041, 9.637], [4.913, 9.141, 1.57], [2.633, 5.157, 7.834], [9.952, 4.619, 8.318], [2.131, 8.526, 9.524], [0.18, 7.182, 6.276], [4.463, 1.382, 0.484], [8.36, 9.353, 3.267], [8.002, 6.385, 1.103], [0.57, 0.127, 2.848], [10.125, 9.994, 8.904]], "O": [[2.345, 1.118, 7.271], [1.765, 6.877, 7.431], [5.93, 9.581, 0.016], [10.019, 6.073, 0.44], [10.969, 10.851, 1.185], [6.433, 6.042, 2.145], [7.979, 1.56, 10.897], [8.14, 4.384, 0.856], [1.06, 0.394, 5.32], [10.419, 4.533, 2.755], [10.284, 9.501, 3.515], [0.082, 8.546, 9.944], [8.778, 9.822, 10.567], [9.907, 2.335, 1.599], [6.287, 1.896, 4.734], [10.204, 6.465, 7.705], [6.891, 6.888, 6.78], [8.337, 10.207, 5.023], [10.038, 10.843, 7.13], [8.012, 5.092, 8.516], [2.854, 2.142, 0.25], [5.206, 4.564, 3.935], [6.375, 9.158, 2.592], [3.516, 7.114, 9.227], [1.697, 6.942, 10.843], [2.306, 3.882, 6.532], [7.477, 7.308, 10.675], [6.067, 9.458, 6.359], [0.487, 3.215, 4.719], [4.288, 10.928, 1.667], [8.359, 10.757, 1.995], [9.516, 3.401, 6.976], [2.813, 9.444, 10.828], [3.394, 9.558, 5.587], [6.286, 2.413, 8.348], [3.934, 4.769, 1.181], [10.292, 0.535, 9.79], [1.834, 9.819, 3.071], [10.652, 5.79, 5.175], [4.558, 7.249, 0.87], [1.0, 6.522, 2.356], [9.707, 8.409, 6.036], [9.76, 3.655, 10.017], [10.157, 0.923, 3.968], [3.498, 9.517, 8.04], [1.075, 9.767, 8.251], [6.831, 10.805, 8.761], [6.823, 4.112, 6.262], [4.291, 2.36, 2.366], [1.851, 6.865, 4.752], [0.768, 4.563, 8.453], [5.76, 2.751, 0.283], [4.513, 0.709, 9.749], [0.919, 9.05, 5.716], [2.463, 4.327, 3.322], [5.76, 8.224, 8.663], [4.482, 5.365, 7.354], [3.884, 8.32, 3.159], [7.614, 7.876, 4.44], [1.455, 1.808, 2.598], [3.403, 2.01, 5.008], [3.121, 4.505, 9.576], [8.792, 7.702, 2.127], [8.521, 8.915, 8.255], [5.745, 5.354, 9.722], [1.057, 3.976, 0.799], [8.596, 3.196, 4.387]], "Te": [[7.368, 3.256, 10.343], [4.686, 8.344, 7.016], [5.413, 0.785, 8.082], [7.891, 2.59, 6.035], [0.216, 7.536, 0.835], [4.57, 5.939, 2.614]], "Ti": [[7.739, 8.433, 6.083], [10.289, 10.259, 5.438], [2.501, 8.604, 4.273], [6.441, 5.361, 7.608], [2.356, 3.205, 1.734], [2.058, 10.409, 6.757], [1.822, 2.188, 5.83], [10.138, 2.751, 3.559], [9.242, 0.379, 0.477], [10.244, 3.935, 0.797]]}}, "structure_relaxed_by_dft": {"cubic_cell_side_angstrom": 10.924, "positions_angstrom": {"Nb": [[4.005, 5.965, 10.307], [0.946, 5.198, 3.633], [4.132, 2.728, 4.245], [6.964, 9.255, 9.684], [4.857, 8.978, 1.738], [2.727, 4.799, 7.456], [10.028, 4.126, 7.98], [2.1, 8.659, 9.476], [0.21, 6.977, 6.175], [4.55, 0.936, 0.588], [8.299, 9.396, 3.254], [8.042, 6.475, 1.138], [0.673, 0.23, 2.82], [9.96, 10.013, 8.945]], "O": [[2.489, 1.157, 7.144], [1.721, 6.396, 7.325], [5.66, 9.924, 0.181], [10.067, 6.222, 0.443], [10.764, 10.713, 1.298], [6.498, 5.889, 2.098], [8.313, 2.032, 10.227], [8.305, 4.588, 0.513], [0.688, 0.358, 5.671], [10.223, 4.636, 2.644], [10.22, 9.511, 3.732], [0.058, 8.508, 9.891], [8.574, 10.144, 10.528], [9.79, 2.459, 1.477], [5.522, 1.904, 5.075], [10.12, 5.916, 7.566], [6.922, 6.731, 7.029], [8.249, 10.108, 5.115], [9.646, 10.766, 7.288], [7.903, 4.383, 8.686], [3.241, 2.267, 0.095], [5.212, 4.348, 3.88], [6.439, 8.932, 2.61], [3.453, 7.261, 9.039], [1.795, 7.009, 10.747], [3.021, 3.532, 5.93], [7.35, 7.532, 10.787], [5.98, 9.293, 6.335], [0.399, 3.381, 4.54], [4.079, 10.65, 2.045], [8.325, 10.809, 2.115], [9.256, 2.946, 6.719], [2.677, 9.62, 10.803], [3.343, 9.5, 5.549], [5.944, 2.644, 8.461], [4.079, 4.711, 1.058], [10.442, 0.647, 9.893], [1.78, 9.651, 3.148], [10.429, 5.914, 4.886], [4.522, 7.307, 0.721], [1.161, 6.528, 2.324], [9.636, 8.25, 6.31], [10.378, 3.807, 9.758], [10.2, 1.131, 3.785], [3.414, 9.51, 7.981], [1.003, 9.818, 8.197], [6.722, 0.011, 8.695], [6.853, 4.099, 6.172], [4.155, 2.256, 2.443], [1.864, 6.617, 4.797], [0.913, 3.679, 7.308], [6.109, 1.753, 0.659], [4.259, 0.628, 9.578], [0.955, 8.8, 5.738], [2.595, 4.268, 3.268], [5.642, 8.371, 8.723], [4.51, 5.292, 7.143], [3.902, 8.129, 3.26], [7.637, 7.716, 4.548], [1.511, 1.756, 2.141], [2.551, 1.595, 4.491], [2.963, 4.57, 9.273], [8.898, 7.764, 2.195], [8.376, 8.796, 8.483], [5.57, 5.525, 9.51], [1.185, 4.162, 0.857], [8.172, 2.934, 4.163]], "Te": [[7.07, 3.408, 10.243], [4.608, 8.254, 7.092], [5.215, 0.945, 8.044], [7.544, 2.395, 5.857], [0.356, 7.627, 0.91], [4.669, 5.663, 2.665]], "Ti": [[7.655, 8.296, 6.136], [10.145, 10.003, 5.572], [2.468, 8.46, 4.302], [6.374, 5.165, 7.603], [2.571, 3.124, 1.488], [2.054, 10.378, 6.717], [1.549, 2.212, 5.866], [9.847, 2.87, 3.412], [9.276, 0.785, 0.421], [10.326, 4.134, 0.67]]}}, "run_times": ["melt and quench on the learned potential PET-MAD-S 1.6 (with VASP's single points, to correct its pressure), 6 runs (97 to 104 atoms): 7,388 to 17,215 s each on 4 vCPUs (AMD EPYC).", "r²SCAN+rVV10 relaxation in VASP, 6 runs (97 to 104 atoms): 583 to 4,071 s each on 16 vCPUs (AMD EPYC, Intel Xeon).", "r²SCAN response to a field in VASP, 4 runs (97 to 104 atoms): 2,131 to 4,624 s each on 16 vCPUs (AMD EPYC).", "r²SCAN+rVV10 force constants in VASP, 4 runs (97 to 104 atoms): 590 to 1,113 s each on 16 vCPUs (AMD EPYC, Intel Xeon).", "r²SCAN+rVV10 elastic constants in VASP, 6 runs (97 to 104 atoms): 999 to 2,283 s each on 16 vCPUs (AMD EPYC, Intel Xeon).", "HSE06 levels in VASP, 4 runs (97 to 104 atoms): 228 to 424 s each on 16 vCPUs (AMD EPYC, Intel Xeon).", "r²SCAN optical spectrum in VASP, 4 runs (97 to 104 atoms): 724 to 1,041 s each on 16 vCPUs (AMD EPYC, Intel Xeon).", "r²SCAN response to a field in VASP (again, by damped steps, as the Born charges had missed their sum rule) (100 atoms): 7,016 s on 16 vCPUs (AMD EPYC)."]}